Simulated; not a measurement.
{"formula": "Y3RuPt2", "space_group": "P4/mmm", "property": "relaxed structure and formation energy", "method": {"name": "r²SCAN", "program": "our DFT code", "known_error": "On alloys and other crystals with few anions or none in our tests, it missed measured formation enthalpies by 0.05 eV per atom and volumes by 1.5% on average. Its competing phases and elements may have used any of our builds. Put on one zero, their energies agreed within 0.13 meV per atom in nine of ten, but about one magnetic run in fifty ended in another state."}, "notes": ["A learned potential took the relaxation's first steps, and DFT finished it. No distortion of lower symmetry was looked for, except any that an order of spins or orbitals brings, so the crystal may be unstable against one.", "The values with spin–orbit coupling rest on a further run, with no atom moved. All the others leave it out. In our tests on six compounds, our DFT code and VASP differed by 0.01 eV per atom on average in the coupling's effect on the formation energy.", "The hull is built from a list of measured and predicted phases of these elements, in the same method. Most of those were relaxed by a learned potential and then loosely by DFT, which in a few left the potential's cell as it was.", "In our tests the cohesive energies of 22 transition metals missed by 0.4 eV per atom on average, and a compound carries its elements' errors in proportion.", "The states at the Fermi level are averaged over about 0.1 eV.", "A label such as Y1 counts that element's sites, in the structure's order.", "The formation energy is relative to hcp Y (ferromagnetic in r²SCAN, unlike the real metal; the moments lower that metal by about 40 meV per Y atom), hcp Ru and fcc Pt.", "Our list of phases has no other structure of this formula, so none was compared."], "structure": {"cell": {"a": 3.444, "c": 10.388}, "sites": [["Y", "1a", 0, 0, 0], ["Y", "2g", 0, 0, 0.3396], ["Ru", "1d", 0.5, 0.5, 0.5], ["Pt", "2h", 0.5, 0.5, 0.1677]], "relaxed_in": "r²SCAN", "before_relaxation": {"source": "a calculated one from the Alexandria database", "space_group": "P4/mmm", "cell": {"a": 3.446, "c": 10.553}, "sites": [["Y", "1a", 0, 0, 0], ["Y", "2g", 0, 0, 0.3402], ["Ru", "1d", 0.5, 0.5, 0.5], ["Pt", "2h", 0.5, 0.5, 0.1681]]}}, "values": {"formation_energy_eV_per_atom": -0.988, "energy_above_hull_meV_per_atom": 30, "cohesive_energy_eV_per_atom": 5.99, "band_gap_eV": 0.0, "states_at_fermi_level_per_eV_per_atom": 0.41, "unenhanced_sommerfeld_coefficient_mJ_per_K2_per_mol_of_atoms": 0.96, "density_g_per_cm3": 10.21, "volume_Å3_per_atom": 20.54, "magnetic_order": "none", "formation_energy_with_spin_orbit_eV_per_atom": -0.96, "band_gap_with_spin_orbit_eV": 0.0, "states_at_fermi_level_with_spin_orbit_per_eV_per_atom": 0.4, "dimensions_of_bonding": 3, "is_polar": false, "nearest_neighbours_Å": {"Y–Ru": 2.95, "Y–Pt": 2.99}, "neighbours": {"Y1": "8 Pt at 2.99 Å and 6 Y (4 at 3.44 and 2 at 3.53 Å)", "Y2": "4 Ru at 2.95 Å, 4 Pt at 3.02 Å and 6 Y (1 at 3.33, 4 at 3.44 and 1 at 3.53 Å)", "Ru": "8 Y at 2.95 Å, 4 Ru at 3.44 Å and 2 Pt at 3.45 Å", "Pt": "8 Y (4 at 2.99 and 4 at 3.02 Å), 5 Pt (4 at 3.44 and 1 at 3.48 Å) and 1 Ru at 3.45 Å"}, "lowest_mixture_of_other_formulas": [{"formula": "Y2RuPt", "space_group": "P4/mmm", "share_of_atoms": 0.667, "formation_energy_eV_per_atom": -0.85, "structure_is_from": "Alexandria"}, {"formula": "YPt", "space_group": "Pnma", "share_of_atoms": 0.333, "formation_energy_eV_per_atom": -1.351, "structure_is_from": "the Materials Project"}], "energy_above_that_mixture_meV_per_atom": 30}, "notes_on_the_results": {"notes": ["No lower state came from starting with parallel or opposed spins."]}, "run_times": {"relaxation_and_ground_state": ["The learned potential PET-MAD, first guess at the structure, which DFT may not use (6 atoms): 15 s on 4 vCPUs (AMD EPYC).", "Our DFT code, r²SCAN single point, 10 runs: from 7 s (6 atoms, 100 k-points, spin-polarised) to 28 s (12 atoms, 128 k-points, spin-polarised, light settings) on 4 vCPUs (AMD EPYC), summing to 2.3 min.", "Our DFT code, r²SCAN relaxation (6 atoms, 324 k-points, 5 steps): 15 s on 4 vCPUs (AMD EPYC).", "Our DFT code, r²SCAN relaxation (6 atoms, 726 k-points, 4 steps): 8 s on 16 vCPUs (AMD EPYC).", "Our DFT code, r²SCAN single point with band energies (6 atoms, 384 k-points, bands at 168 k-points): 10 s on 4 vCPUs (AMD EPYC).", "Our DFT code, r²SCAN single point with density of states (6 atoms, 144 k-points, 1,152-point k-mesh for the density of states): 12 s on 4 vCPUs (AMD EPYC).", "Our DFT code, r²SCAN+SOC single point with density of states (6 atoms, 144 k-points, 1,152-point k-mesh for the density of states): 14 s on 16 vCPUs (AMD EPYC).", "Together these used 19 vCPU-minutes."]}}